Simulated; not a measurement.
{"step": "Mo(NH2)(CO)4* → Mo(NH)(CO)4* + H*", "face": "β-Mo₂N(001)", "about": "Part of a network of reactions for the thermal atomic layer deposition of Mo2N on itself. The slab was cut from the crystal at rev-vdW-DF2's lattice (a = 4.244, c = 7.987 Å), and is 10.3 Å thick, with its lowest 67% of atoms held and Mo and N outermost. In rev-vdW-DF2 it had the lowest surface energy of 12 endings with the film's own formula, of 8 low-index faces that aren't polar, each in its smallest cell. In rev-vdW-DF2's tests of this slab with Cl, CO and an adatom, a finer k-mesh than the energies' moved an energy of adsorption by up to 0.03 eV (1.3%), a wider cell (where the site was the same) by 0.01 eV (0.4%), and more held layers by 0.01 eV (0.6%), where the percentages are of those energies' mean size. In rev-vdW-DF2 3.5% of the bulk crystal's phonon modes are imaginary, down to 125i cm⁻¹, so it may distort, though this slab didn't. By that functional's static energies this ending would take up more N wherever the film is stable, so a lone fragment here binds to a face that would probably be partly covered. Vibrations are taken on a rigid slab, so by the reduced mass the stretch of a bond to one of its N, other than H's, can be a quarter or more too low. The film is taken to be this form of the crystal, though it may grow in another, or be amorphous.", "method": "Plane-wave PAW DFT in our DFT code. rev-vdW-DF2 made the structures and vibrations, from starts that learned potentials proposed, and r²SCAN+rVV10, optB88-vdW and RPBE are single points on those structures. optB88-vdW is close kin to rev-vdW-DF2, so their agreement shows little, and RPBE has no dispersion, so it binds large fragments too weakly. A star marks what is adsorbed. Each fragment is alone in its cell on a clean face, where a film that grows is crowded and rough. Energies are electronic, with no zero-point energy unless they say so. The slab is Mo108N54, with its lowest 108 atoms held, in a cell of 1.62 nm² by 27.5 Å, with a dipole correction. Its k-mesh is 2×2 shifted for structures and 2×2 shifted for energies, which are extrapolated from a Gaussian smearing of 0.2 eV. Each energy had a search for lower electronic states. rev-vdW-DF2's also tested for a magnet, and the other methods have spin only where it found one. Wavenumbers are with the slab held still, so by the reduced mass the stretch of a bond to one of its atoms is too low, by up to about half where that atom is much the lighter. Reactants and products are each at their lowest found, and apart, from runs that aren't among those timed here. Atoms count as bonded within 1.22 times the sum of their covalent radii plus 0.1 Å, and hollows of different stacking aren't told apart.", "search": "The learned potential PET-MAD began 18 scans and 40 guesses with the bonds half made, and refined the lowest, which it also tried at 24 other places. Another learned potential climbed from 32 copies of the lowest tops. A second search began from a low pose of Mo(NH2)(CO)4* that DFT had relaxed, and DFT also tried pulling that apart. DFT tried 5 of the lowest paths, and a lower one may exist. Moves between sites and conformers are taken to be faster than the step. One calculator jumped between all these structures, which is the likely cause of any warning on its trajectory's energy.", "known_errors": ["Against 15 barriers of small molecules on Ru, Rh, Ir and NiAl, derived from measurements (three are those of functionals that match molecular beams, one of them RPBE), the mean absolute error was 0.41 eV (46% of the mean size) in rev-vdW-DF2, 0.50 (55%) in r²SCAN+rVV10, 0.35 (39%) in optB88-vdW and 0.16 (18%) in RPBE. On average rev-vdW-DF2 put the 7 from the gas 0.56 eV (77%) too low, the 5 splittings on the surface 0.29 eV (31%) too low and the 3 recombinations 0.28 eV (22%) too high. In rev-vdW-DF2, 29 differences between them of over 0.2 eV (0.87 on average) were 58% off, and 86% had the right sign. So rev-vdW-DF2 missed our pass mark (0.2 eV and 25%, with differences under 50% off and 85% right in sign). RPBE met it. Trends between faces are barely tested. No measured case had a halogen, a precursor or a large ligand, or was on Mo or a silicide.", "In all 26 whole reactions that were checked against tabulated enthalpies (of metal halides, carbonyls and RuO₄), all four methods put the way from the gaseous precursor to the film too far uphill, by a mean 1.6 to 1.9 eV a molecule (47% to 57% of the mean size). Their spread doesn't show this error, and how it's shared among the steps is unknown.", "A random 162 steps were searched again on PET-MAD alone, about three times as hard and from another seed. In rev-vdW-DF2 its top was over 0.1 eV lower (about 14% of a typical barrier) in 24, and that much higher in 11. Only 10 of the lower ones were converged saddles that lead to the products, and those were at most 0.5 eV lower.", "As a test of the program alone, VASP made r²SCAN+rVV10 single points on the same structures for 1099 steps of smaller fragments without spin. Its barriers differed from our DFT code's by a mean 0.004 eV (0.6% of their mean size), and by at most 0.03."], "outcome": "The top is a saddle that was converged on DFT's forces, with a negative curvature along its mode. DFT relaxations from its two sides gave the structures before and after it. Those could stop at 0.05 eV/Å, so either may be a shelf and no true minimum.", "top_above_the_reactants_eV": {"rev-vdW-DF2": 1.52, "r²SCAN+rVV10": 1.71, "optB88-vdW": 1.62, "RPBE": 1.77, "range": "0.25 eV, 15% of their mean size (0.19 eV without RPBE)"}, "reaction_energy_eV": {"rev-vdW-DF2": 0.28, "r²SCAN+rVV10": 0.41, "optB88-vdW": 0.4, "RPBE": 0.58, "range": "0.30 eV, 72% of their mean size (0.13 eV without RPBE)", "signs": "agree"}, "rates": {"about": "By transition-state theory, at kT/h over the highest in free energy of the top and the two sides, with no tunnelling, diffusion or count of equivalent paths. Where two fragments meet, a constant is per site, and is to be multiplied by both coverages. The adsorbate's atoms vibrate harmonically on a rigid slab, with imaginary modes and those under 50 cm⁻¹ raised to that, which understates the entropy of what is loosely bound.", "°C": [200, 300, 400], "forward": {"rev-vdW-DF2_zero_point_change_to_the_top_eV": -0.23, "rev-vdW-DF2_prefactor_over_the_top_at_300_°C_per_s": "1.3e+13", "log10_rate_constant_per_s": {"rev-vdW-DF2": [-0.7, 1.8, 3.6], "r²SCAN+rVV10": [-2.7, 0.1, 2.2], "optB88-vdW": [-1.8, 0.9, 2.8], "RPBE": [-3.3, -0.4, 1.7], "range": [2.6, 2.2, 1.9], "range_without_RPBE": [2.0, 1.7, 1.4]}}, "backward": {"rev-vdW-DF2_zero_point_change_to_the_top_eV": 0.0, "rev-vdW-DF2_prefactor_over_the_top_at_300_°C_per_s": "9.0e+12", "log10_rate_constant_per_s": {"rev-vdW-DF2": [-0.3, 2.1, 3.7], "r²SCAN+rVV10": [-0.9, 1.6, 3.3], "optB88-vdW": [-0.1, 2.3, 3.9], "RPBE": [0.3, 2.6, 4.1], "range": [1.2, 1.0, 0.8], "range_without_RPBE": [0.8, 0.7, 0.6]}}}, "in_rev-vdW-DF2": {"apart": {"Mo(NH2)(CO)4*": "Mo to 4 Mo and 1 N; C to 4 Mo; O to 1 Mo (×2); C to 1 Mo (×2); N to 1 Mo", "Mo(NH)(CO)4*": "Mo to 4 Mo and 1 N; C to 3 Mo (×2); O to 2 Mo (×2); N to 2 Mo", "H*": "H to 4 Mo"}, "along_the_path": {"before": {"eV_against_the_top_on_the_structures_mesh": -1.16, "parting_N10–H12_Å": 1.02, "bonded": "Mo to 4 Mo and 1 N; C to 2 Mo (×2); O to 2 Mo (×2); N to 1 Mo"}, "top": {"eV_against_the_top_on_the_structures_mesh": 0.0, "parting_N10–H12_Å": 1.3, "bonded": "Mo to 4 Mo and 1 N; C to 2 Mo (×2); O to 2 Mo (×2); N to 2 Mo; H to 1 Mo"}, "after": {"eV_against_the_top_on_the_structures_mesh": -0.81, "parting_N10–H12_Å": 2.31, "bonded": "Mo to 4 Mo and 1 N; C to 2 Mo (×2); O to 2 Mo (×2); N to 2 Mo; H to 2 Mo"}}, "at_the_top": {"bonds_to_the_slab_Å": {"Mo1–N(s)": [2.2], "Mo1–Mo(s)": [2.71, 2.82, 3.0, 3.34], "C2–Mo(s)": [2.13, 2.14], "O3–Mo(s)": [2.2, 2.3], "C6–Mo(s)": [2.15, 2.17], "O7–Mo(s)": [2.22, 2.25], "N10–Mo(s)": [2.15, 2.29], "H12–Mo(s)": [1.94]}, "own_bonds_Å": {"Mo1–C2": 2.24, "C2–O3": 1.35, "Mo1–C4": 1.98, "C4–O5": 1.16, "Mo1–C6": 2.24, "C6–O7": 1.33, "Mo1–C8": 2.03, "C8–O9": 1.16, "Mo1–N10": 2.22, "N10–H12": 1.3}, "bader_charge_e": -2.49, "bader_charges_e": {"Mo1": 1.35, "C2": -0.13, "O3": -1.09, "C4": 0.77, "O5": -1.11, "C6": -0.1, "O7": -1.11, "C8": 0.81, "O9": -1.11, "N10": -1.2}, "work_function_eV": {"clean": 4.16, "with_it": 4.71}, "d_band_centre_of_the_bonded_atoms_when_clean_eV": -0.31, "largest_move_of_a_slab_atom_Å": 0.37, "wavenumbers_cm-1": "1027i 35 41 50 73 112 156 184 243 253 283 290 322 335 348 380 397 407 417 434 447 452 471 493 497 521 530 543 718 945 1031 1121 1416 1920 1960 3353", "structure_Å": "Mo1 0.00 0.00 1.78; C2 1.25 1.71 1.05; O3 2.13 2.70 1.33; C4 0.85 -0.50 3.50; O5 1.40 -0.82 4.47; C6 1.31 -1.62 0.95; O7 2.19 -2.55 1.32; C8 -0.83 1.45 2.93; O9 -1.27 2.26 3.63; N10 -1.92 -1.08 1.48; H11 -2.40 -1.33 2.35; H12 -2.20 -2.23 0.95; Mo(s) -0.56 -2.06 -0.07; Mo(s) -0.35 2.13 -0.31; N(s) -0.52 0.08 -0.36; Mo(s) 1.83 0.11 -0.22; Mo(s) -2.69 0.01 -0.21; Mo(s) 3.70 2.22 -0.28; Mo(s) 1.66 4.18 -0.22; Mo(s) 3.71 -2.10 -0.29; Mo(s) 1.67 -4.04 -0.24"}}, "notes": ["Whatever has over nine atoms other than H is in a wider cell than the rest. Each energy is taken against its own cell's clean slab."], "doubts": ["Some of these results are doubtful; see the notes after them."], "notes_on_the_results": {"doubts": ["Mo(NH2)(CO)4* has a ligand that touches its Mo only by another atom than the usual C, which is 2.97 Å away."]}, "run_times": ["a search for a fragment's poses with the learned potential PET-MAD (174 atoms): 4,039 s on 16 vCPUs (AMD EPYC).", "a search for a step's saddles with the learned potential PET-MAD, 2 runs (174 atoms): 3,172 to 6,500 s each on 16 vCPUs (AMD EPYC).", "rev-vdW-DF2 search for a saddle and its ends in our DFT code, with the learned potential PET-MAD choosing the steps, 2 runs (174 atoms): 12,412 to 13,585 s each on 16 vCPUs (AMD EPYC).", "rev-vdW-DF2 relaxation of a slab in our DFT code (162 atoms): 446 s on 16 vCPUs (Intel Xeon).", "rev-vdW-DF2 single point on a slab in our DFT code, with a search for lower electronic states, 3 runs (162 to 174 atoms): 73 to 807 s each on 16 vCPUs (AMD EPYC, Intel Xeon).", "r²SCAN+rVV10 single point on a slab in our DFT code, with a search for lower electronic states, 2 runs (162 to 174 atoms): 229 to 293 s each on 16 vCPUs (AMD EPYC).", "optB88-vdW single point on a slab in our DFT code, with a search for lower electronic states, 2 runs (162 to 174 atoms): 88 to 95 s each on 16 vCPUs (AMD EPYC, Intel Xeon).", "RPBE single point on a slab in our DFT code, with a search for lower electronic states, 2 runs (162 to 174 atoms): 68 to 167 s each on 16 vCPUs (AMD EPYC, Intel Xeon).", "searches for saddles and their ends with a learned potential, and not DFT (174 atoms): 34 s on one shared H100.", "a run of our DFT code that needed more memory (174 atoms): 3,745 s on 16 vCPUs (Intel Xeon).", "rev-vdW-DF2 search for a saddle and its ends in our DFT code, with the learned potential PET-MAD choosing the steps (174 atoms): 12,161 s on 32 vCPUs (Intel Xeon).", "rev-vdW-DF2 force constants of an adsorbate by finite differences in our DFT code, 2 runs (174 atoms): 1,776 to 2,822 s each on 16 vCPUs (AMD EPYC, Intel Xeon)."]}